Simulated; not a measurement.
{"formula": "Fe2AuAl3", "space_group": "P4/mmm", "property": "electric field gradients and quadrupole couplings", "method": {"name": "r²SCAN", "program": "dft", "known_error": "These runs use the DFT code's usual PAW data, as the ground state did."}, "notes": ["The gradients are for atoms at rest. Vzz is the tensor's principal value of largest size. A coupling is the size of eQVzz/h, for the isotope's tabulated quadrupole moment Q (Stone, IAEA, INDC(NDS)-0833, 2021). A site's number counts its element's sites in the structure's order.", "Spin–orbit coupling is left out, which can move the gradients at and beside Au. In our tests it moved some heavy elements' by next to nothing, and Bi's in Bi₂Se₃ by over half.", "The gradients are those of the magnetic state, whose order, uneven filling of the orbitals or slight distortion can give a site a gradient or an asymmetry that the structure's symmetry forbids. Where it makes a site's atoms differ, the largest is given. An NQR line leaves out the hyperfine field of that order, which would split it.", "The remaining notes are on the crystal's structure and ground state.", "r²SCAN puts the magnetic metals Cr, Fe and Co too low in energy beside many of their compounds, so one that has been made can seem unstable, most of all where that element is among its competing phases.", "r²SCAN can give a metal moments that are too large, or that the real one lacks, and can choose the wrong order."], "caution": "Some of these results are doubtful; see the notes after them.", "structure": {"cell": {"a": 2.972, "c": 9.06}, "sites": [["Fe", "2g", 0, 0, 0.34], ["Au", "1a", 0, 0, 0], ["Al", "1d", 0.5, 0.5, 0.5], ["Al", "2h", 0.5, 0.5, 0.1982]], "relaxed_in": "r²SCAN", "starting_structure": "a calculated one from the Alexandria database"}, "values": {"sites": {"Fe": {"Vzz_1e21_V_per_m2": 2.44, "asymmetry": 0.0}, "Au": {"Vzz_1e21_V_per_m2": -7.85, "asymmetry": 0.0, "Vzz_axis": "along c (towards a neighbouring Fe)", "isotope": "197Au", "quadrupole_coupling_size_MHz": 104, "highest_NQR_line_MHz": 51.9}, "Al1": {"Vzz_1e21_V_per_m2": -0.12, "asymmetry": 0.0, "isotope": "27Al", "quadrupole_coupling_size_MHz": 0.409, "highest_NQR_line_MHz": 0.123}, "Al2": {"Vzz_1e21_V_per_m2": 1.07, "asymmetry": 0.0, "isotope": "27Al", "quadrupole_coupling_size_MHz": 3.79, "highest_NQR_line_MHz": 1.14}}}, "ground_state": {"method": "r²SCAN", "program": "dft", "energy_above_hull_meV_per_atom": 119, "magnetic_order": "antiferromagnetic"}, "notes_on_the_results": {"notes": ["By Löwdin's projections in the DFT code, Au's d orbitals hold 9.60 electrons, and dxy + dx²−y² − (dxz + dyz)/2 − dz² is +0.03, with z along the axis of Vzz. These counts move charge from anions to cations, so they compare only between sites with like neighbours, and to about 0.03 electron. A positive imbalance makes Vzz more positive, but uneven p orbitals, which aren't counted, often outweigh it.", "The gradient at Au is less sure than the known error says. Those of linear gold(I) were 11 to 38% too small, and those of square-planar gold(III) up to 1.9 mm/s off, most of all where the measured one is near zero.", "At Fe, Al1 and Al2, a coarser mesh of k-points may change the gradient by up to a quarter, or by 0.04 × 10²¹ V/m² where it is small."]}, "run_times": {"this_property": ["r²SCAN single point with electric field gradients (12 atoms, 1,152 k-points, spin-polarised): 69 s on 4 vCPUs (Intel Xeon).", "r²SCAN single point with electric field gradients on a coarser k-mesh as a check (12 atoms, 576 k-points, spin-polarised): 59 s on 4 vCPUs (Intel Xeon).", "r²SCAN single point (12 atoms, 576 k-points, spin-polarised): 20 s on 16 vCPUs (AMD EPYC).", "Together these used 14 vCPU-minutes."]}}